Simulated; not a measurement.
{"formula": "MgMoN2", "space_group": "P6_3/mmc", "property": "point defect", "of": {"defect": "Tb on Mg's site"}, "method": {"name": "r²SCAN supercell at one k-point, searched from several starting structures in PBEsol, corrected for its size, and set against HSE06's band edges, with the 4f electrons of Tb held in the core, as many as Tb³⁺ has", "program": "VASP 6.6.1, with our DFT code for the band edges and the permittivity, and pydefect 0.10.1 for the correction", "known_error": "This sort of defect wasn't checked systematically, but donors' levels deeper than 0.1 eV were 0.4 eV from measured ones on average, and anion vacancies' 0.6 eV; any level at which the 4f shell of Tb gains or loses an electron is missing, and so is any charge that needs one; formation energies were 0.5 eV off for Schottky and Frenkel pairs, nearly all in halides, and a like calculation of neutral oxygen vacancies was 0.8 eV off."}, "notes": ["Charges from +1 to −1 were calculated, in a supercell of 96 atoms whose images lie 10.1 Å apart. There, at one mean-value k-point, away from Γ, VASP relaxed eight defect structures with PBEsol, and then, with r²SCAN, the best at each charge that the defect held. A relaxation stops, often at its first step in the second functional, once it is predicted to gain under 4 meV more in the first or 8 meV in the second, and that gain is counted. One that runs out of steps may have up to 50 meV left. The size correction (after Kumagai and Oba) uses a static permittivity of 11.0 to 17.3 by axis.", "The 4f electrons of Tb are held in the core, so any band edge, level or trapping that they would bring is left out.", "N₂ is taken as no richer than at 1000 K and 1 bar, and all else is at 0 K.", "A DX centre isn't ruled out, since the search has missed that deep state of charge −1 in other such donors. Only the nearest neighbours are listed, so longer bonds may be left out."], "structure": {"cell": {"a": 2.909, "c": 10.527}, "sites": [["Mg", "2a", 0, 0, 0], ["Mo", "2c", "1/3", "2/3", 0.25], ["N", "4f", "1/3", "2/3", 0.6275]], "relaxed_in": "r²SCAN", "starting_structure": "a measured one from the Crystallography Open Database"}, "values": {"host_band_gap_eV": 1.24, "stable_charges": [1, 0], "further_charges_may_be_stable": true, "transition_levels": [{"charges": "+1/0", "above_valence_band_eV": 1.2, "below_conduction_band_eV": 0.04, "kind": "shallow donor"}], "formation_energy_with_fermi_level_at_valence_band_top_eV": {"+1": 1.08, "0": 2.28}, "formation_energy_with_fermi_level_in_mid_gap_eV": 1.7, "growth_for_these_energies": {"favours_the_defect": "most", "chemical_potentials_from_elements_at_0_K_eV": {"Tb": -3.15, "Mg": -2.13}, "in_equilibrium_with": ["solid TbMoN₂ from Alexandria"]}}, "ground_state": {"method": "r²SCAN", "program": "our DFT code", "energy_above_hull_meV_per_atom": 0, "magnetic_order": "none"}, "notes_on_the_results": {"notes": ["Aligned by the mean electrostatic potential, HSE06's valence-band top lies 0.35 eV below r²SCAN's, and its conduction-band bottom 0.05 eV above r²SCAN's, whose gap is 0.84 eV with the supercell's settings. Unless it is said below, a deep level stays put while those edges move, so its depth changes by that edge's shift.", "The level (+1/0) is shallow: no deeper state of its electron was found by a search that began in PBEsol, and a hydrogen-like model with a calculated band mass of 0.64 free-electron masses binds it by roughly 0.039 eV.", "At a charge of +1, it has 6 N at 2.25 Å, where Mg had 6 N at 2.15 Å.", "The remaining notes are on the crystal's structure and ground state.", "At its size, the gap in r²SCAN is typically 20 to 40% too narrow, by our tests, and can be under half the real one."]}, "run_times": {"this_property": ["Our DFT code, r²SCAN single point (8 atoms, 192 k-points): 4 s on 4 vCPUs (AMD EPYC).", "Our DFT code, HSE06 single point with band energies (8 atoms, 243 k-points, bands at 1 k-point): 13 s on 16 vCPUs (AMD EPYC).", "Our DFT code, HSE06 single point (8 atoms, 243 k-points): 11 s on 16 vCPUs (AMD EPYC).", "Our DFT code, r²SCAN single point with band energies (8 atoms, 300 k-points, bands at 4 k-points): 5 s on 4 vCPUs (AMD EPYC).", "Our DFT code, r²SCAN DFPT Γ-point phonons, permittivity and Born charges with their ground state (8 atoms, 243 k-points, 243-point k-mesh for the density and further k-points of its own for the field's response): 12 s on 16 vCPUs (AMD EPYC).", "pydefect, finite-size charge corrections, 8 runs: 2 to 3 s each on 4 vCPUs, summing to 21 s.", "Its runs, timed or not, include those on the perfect crystal, and any on an element, but not those behind its hull of competing phases."]}}